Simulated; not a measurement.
{"material": "amorphous Cu₅₇Y₄₃", "nominal_atomic_percent": {"Cu": 57.0, "Y": 43.0}, "how_its_cells_were_made": "The learned potential PET-MAD-S 1.6 cooled 6 melts of about 100 atoms (starting temperature 1500 to 1700 K) at 12 to 14 K/ps, with its pressure corrected to DFT's, to 45% of their starting temperature, and then to 300 K in a few ps. VASP, in r²SCAN at one k-point, without spin, then relaxed each glass's atoms and volume at 0 K. So fast a quench leaves more disorder than a real glass has, and the composition may really crystallise or unmix.", "cell": "Number 2 of 6. One cell's values scatter about the glass's.", "atoms_in_the_cell": {"Cu": 57, "Y": 43}, "structure": {"method": "A learned potential's quench, relaxed in r²SCAN by VASP.", "cubic_cell_side_angstrom": 12.651, "positions_angstrom": {"Cu": [[12.03, 1.45, 10.49], [10.08, 6.9, 12.02], [10.91, 10.59, 5.8], [1.84, 4.58, 1.43], [11.56, 5.41, 10.83], [10.65, 6.89, 3.83], [10.97, 3.13, 12.11], [3.21, 6.28, 4.88], [4.86, 2.29, 8.63], [9.67, 6.41, 9.24], [12.24, 9.49, 1.18], [0.61, 4.99, 9.08], [3.75, 1.93, 6.28], [5.44, 8.56, 11.37], [8.34, 2.43, 3.37], [2.17, 11.0, 12.63], [5.73, 2.36, 1.74], [8.23, 12.1, 8.79], [2.49, 4.05, 5.96], [9.55, 8.71, 5.11], [10.09, 9.37, 12.37], [6.38, 0.44, 10.11], [3.35, 8.68, 3.82], [3.93, 4.03, 0.09], [10.21, 7.87, 1.6], [3.1, 1.3, 3.64], [7.8, 3.45, 5.57], [3.51, 2.09, 10.71], [8.15, 2.79, 0.87], [1.33, 6.53, 10.81], [0.15, 1.39, 0.31], [12.26, 8.99, 7.02], [2.6, 12.49, 7.04], [1.96, 9.04, 1.66], [6.45, 4.38, 9.24], [3.67, 10.42, 7.83], [2.34, 6.74, 2.67], [9.66, 11.6, 0.43], [10.03, 10.77, 10.13], [4.79, 12.64, 2.45], [7.79, 9.86, 1.54], [1.02, 2.31, 2.56], [6.71, 4.26, 3.44], [1.58, 0.56, 11.04], [5.76, 5.66, 11.42], [2.07, 9.32, 6.35], [5.82, 9.8, 8.99], [8.95, 8.41, 10.41], [12.15, 3.8, 1.48], [5.54, 0.2, 12.55], [1.3, 8.9, 11.83], [8.31, 7.91, 3.07], [0.18, 4.07, 6.78], [8.4, 4.89, 7.69], [0.6, 11.26, 5.69], [6.34, 4.75, 1.06], [11.48, 12.62, 4.59]], "Y": [[4.66, 10.1, 1.28], [3.67, 4.89, 9.61], [6.83, 7.09, 9.14], [9.25, 1.04, 11.18], [0.38, 8.64, 4.12], [1.03, 10.83, 8.62], [0.41, 5.01, 3.96], [10.19, 10.4, 2.94], [1.73, 2.06, 8.51], [7.47, 7.4, 0.29], [5.5, 7.0, 3.1], [12.61, 6.71, 0.77], [3.95, 11.72, 10.52], [10.69, 1.39, 2.05], [4.77, 8.21, 6.44], [7.5, 0.07, 1.81], [6.84, 10.11, 4.32], [10.9, 3.51, 8.74], [3.82, 4.04, 3.2], [7.92, 6.27, 5.28], [6.05, 2.79, 11.5], [11.77, 8.18, 9.95], [1.62, 6.65, 7.13], [10.99, 0.07, 8.0], [0.9, 11.84, 2.49], [5.89, 1.54, 4.56], [9.0, 9.59, 7.71], [8.74, 4.63, 11.19], [8.85, 0.09, 5.43], [12.17, 11.47, 11.76], [5.22, 4.51, 6.51], [7.43, 10.67, 11.3], [9.47, 4.97, 2.08], [3.51, 11.28, 4.71], [1.09, 3.68, 11.58], [3.49, 6.79, 0.16], [3.23, 8.38, 9.75], [0.96, 1.56, 5.34], [10.49, 3.11, 5.22], [3.04, 1.31, 0.78], [7.69, 2.19, 8.07], [5.62, 12.24, 7.43], [10.91, 6.47, 6.71]]}}, "density": {"method": "The volume that VASP's r²SCAN gave after the learned potential's quench.", "known_error": "Against 31 measured amorphous metals it was 3% high on average, and its root-mean-square error in a change was 9%.", "g_per_cm3": 6.11}, "resistivity": {"method": "Calculated by the Kubo–Greenwood formula, in r²SCAN without spin, by our plane-wave PAW DFT code, at 500 eV on a shifted 3×3×3 mesh. The formula's delta function is broadened to a half-width of 0.1 eV at 1/e of its height. The conductivity is averaged over the axes. The structure is VASP's relaxed one, with no thermal motion, so the temperature enters only by the Fermi function. Spin–orbit coupling, localisation beyond the cell, and a real sample's impurities, voids and surfaces are left out.", "known_error": "It narrowly missed our bar on 93 measured amorphous metals with under 40% of Mn, Fe and Co. It was about 10% low on average, and the root-mean-square error of the logarithm was 26% (32% among films), against 53% for one constant. By a split made afterwards, the 71 that are based on transition metals give 21% against 28%, with 83% of clearly different pairs in the right order, where our bar is 85%. All ten that measure over 300 µΩ cm came out at 0.4 to 0.7 of that. Only one of the 93 held nitrogen, and none was a boride or phosphide of an early transition metal.", "at_300_k_microohm_cm": 160.0, "at_other_broadenings_microohm_cm": {"0.05 eV": 156.0, "0.2 eV": 159.0, "0.4 eV": 158.0}, "notes_on_the_results": {"cautions": ["Among the checked alloys that were calculated at 100 to 200 µΩ cm, one constant did as well as this method (22%), so a small difference from another such alloy may not be real."]}}, "density_of_states": {"method": "Our sums over the same levels, in r²SCAN without spin, by our plane-wave PAW DFT code, each broadened by exp(−x²/s²) with s = 0.15 eV, and counting both spins.", "known_error": "It wasn't checked against measurements. A measured Sommerfeld coefficient is larger than the bare one, by the electrons' coupling to vibrations and spins.", "at_the_fermi_level_per_ev_and_atom": 0.76}, "run_times": ["r²SCAN ground state and Kubo–Greenwood sums in our DFT code (100 atoms): 387 s on 16 vCPUs (AMD EPYC)."]}